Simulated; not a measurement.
{"formula": "Ca6ZrO8", "space_group": "Fm-3m", "property": "Raman spectrum", "method": {"name": "harmonic modes at Γ, from force constants, Born charges and Raman tensors by perturbation theory in r²SCAN, with Placzek's formula for a powder's areas at 532 nm and 300 K, off resonance", "program": "The DFT code, with our own scripts for the modes, their symmetries and their areas", "known_error": "In our tests on 40 insulators, half of 110 measured Raman lines were met within 1.4%, and nine in ten within 7%; the line of largest area was the one that is measured strongest in 8 of 10 crystals (whose spectra we took from memory), and no efficiency was set against a measured one."}, "notes": ["Strongest means of largest area. Widths aren't calculated, and a narrow line may stand taller.", "Only a few kinds of bond are examined in naming a mode's motion, so it may also stretch others.", "The remaining notes are on the crystal's structure and ground state.", "The gap in r²SCAN is typically 20 to 30% too narrow, by our tests."], "caution": "Some of these results are doubtful; see the notes after them.", "values": {"lines_allowed_by_symmetry": 4, "strongest_line_cm-1": 336, "strongest_line_percent_of_area": 41, "strongest_line_efficiency_1e-9_per_cm_per_sr": 20, "total_efficiency_1e-9_per_cm_per_sr": 49, "lines": [{"frequency_cm-1": 336, "symmetry": "T2g", "area_percent_of_strongest": 100, "kinetic_energy_and_motion": "O 100%"}, {"frequency_cm-1": 442, "symmetry": "Eg", "area_percent_of_strongest": 51, "kinetic_energy_and_motion": "O 100%; stretches Zr–O antisymmetrically"}, {"frequency_cm-1": 487, "symmetry": "T2g", "area_percent_of_strongest": 4, "kinetic_energy_and_motion": "O 100%; bends ZrO₆ groups"}, {"frequency_cm-1": 607, "symmetry": "A1g", "area_percent_of_strongest": 88, "kinetic_energy_and_motion": "O 100%; stretches Zr–O symmetrically"}], "optical_modes_by_where_symmetry_allows_them": {"Raman": "A1g + Eg + 2T2g", "infrared": "6T1u", "neither Raman nor infrared": "A2u + Eu + T1g + 3T2u"}, "mean_electronic_permittivity": 3.42}, "structure": {"cell": {"a": 9.542}, "sites": [["Ca", "24d", 0, 0.25, 0.25], ["Zr", "4a", 0, 0, 0], ["O", "8c", 0.25, 0.25, 0.25], ["O", "24e", 0.2214, 0, 0]], "relaxed_in": "r²SCAN", "starting_structure": "a calculated one, made by putting other elements into a structure from the Materials Project or the Crystallography Open Database and relaxing it with the learned potential PET-OMat"}, "ground_state": {"method": "r²SCAN", "program": "dft", "energy_above_hull_meV_per_atom": 16, "magnetic_order": "none"}, "notes_on_the_results": {"notes": ["The line at 607 cm⁻¹ is 88% as strong as the strongest, so a small error could make them change places.", "For the three strongest lines, the sites with at least 15% of the kinetic energy are: O1 (68%) and O2 (32%) in the T2g line at 336 cm⁻¹; O2 (100%) in the A1g line at 607 cm⁻¹; O2 (100%) in the Eg line at 442 cm⁻¹. An element's sites are numbered in the structure's order.", "A separate calculation of its harmonic spectrum, by frozen waves, found no imaginary mode at its own wavevectors."]}, "run_times": {"this_property": ["r²SCAN DFPT Γ-point phonons, permittivity and Born charges with their ground state (15 atoms, 4×4×4 k-mesh, further k-points of its own for the field's response): 22 s on 16 vCPUs (AMD EPYC).", "r²SCAN DFPT Raman tensors and χ⁽²⁾ with their ground state (15 atoms, 3×3×3 k-mesh, further k-points of its own for the field's response): 34 s on 16 vCPUs (AMD EPYC).", "Together these used 15 vCPU-minutes."]}}